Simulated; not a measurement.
{"formula": "V2MnSi", "space_group": "Ama2", "property": "magnetic moments under pressure", "method": {"name": "r²SCAN, from cells of slightly less and more volume with the shape and atoms relaxed, at 0 K", "program": "dft", "known_error": "In our tests of r²SCAN on three strongly magnetic metals, the net moment's fall with pressure was within 12% of the measured one in two of them, but three times too small in YFe₂, and in 29 crystals whose d ln m/d ln V was 1 or more, another meta-GGA found no magnetic order in half, and typically differed by a factor of two in the rest."}, "notes": ["The remaining notes are on the crystal's structure and ground state.", "r²SCAN can give a metal moments that are too large, or that the real one lacks, and can choose the wrong order."], "values": {"log_moment_slope_with_log_volume": 8.56, "hydrostatic_bulk_modulus_GPa": 149}, "structure": {"cell": {"a": 4.567, "b": 6.521, "c": 6.506}, "sites": [["V", "4a", 0, 0, 0], ["V", "4b", 0.25, 0.1217, 0.3753], ["Mn", "4b", 0.25, 0.3741, 0.1236], ["Si", "4b", 0.25, 0.2474, 0.748]], "relaxed_in": "r²SCAN", "starting_structure": "a guess, made by putting other elements into another crystal's structure, and relaxing or resizing it with learned potentials"}, "ground_state": {"method": "r²SCAN", "program": "dft", "energy_above_hull_meV_per_atom": 5, "magnetic_order": "ferrimagnetic"}, "notes_on_the_results": {"notes": ["With 2% less and more volume (steps of 0.02 in ln V), and the shape and atoms relaxed, in the same magnetic order, the pressure changes by +3.26 and −2.71 GPa, which is a bulk modulus of 149 GPa. Each 1% of volume changes a by 0.36%, b by 0.32% and c by 0.32%.", "The integral of the spin density's size, which is 0.69 μB per atom, changes by −17.09% when squeezed and by +17.16% when stretched, so d ln m/d ln V is 8.56. The net moment changes by −0.067 and +0.074 μB per formula unit."]}, "run_times": {"this_property": ["r²SCAN relaxation in a fixed cell, 6 runs (8 atoms, 896 k-points, spin-polarised): from 22 s (2 steps) to 47 s (3 steps) on 16 vCPUs (AMD EPYC), summing to 3.8 min."]}}